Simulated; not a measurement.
{"formula": "Cu3As0.75Sb0.25Se4", "space_group": "I-42m", "property": "random alloy", "of": {"alloy": "Cu3As1-xSbxSe4", "x": 0.25}, "method": {"name": "r²SCAN on a special quasirandom cell of 128 atoms, at 0 K and without the entropy of mixing", "program": "The DFT code, and icet 4.0 for the arrangement", "known_error": "We have no test on such alloys, and in our tests on eight alloys of two metals, the mixing energy missed the measured or fitted one by 17 meV per atom on average, and by 48 in Cu–Au."}, "notes": ["In our tests two codes' mixing energies differed by up to 1.3 meV per atom, which here would be 0.06 eV in the interaction parameter.", "Neither end member was found to have moments, and the cell was calculated without spin.", "The cell holds only 4 Sb atoms, so it is a rough stand-in for a random alloy.", "The distances are means over each shared site's 4 nearest atoms."], "structure": {"cell": {"a": 5.59, "c": 11.115}, "sites": [["Cu", "2a", 0, 0, 0], ["Cu", "4d", 0, 0.5, 0.25], [{"As": 0.75, "Sb": 0.25}, "2b", 0, 0, 0.5], ["Se", "8i", 0.2428, 0.2428, 0.1302]], "relaxed_in": "r²SCAN", "starting_structure": "one between the relaxed Cu3AsSe4 and Cu3SbSe4, both begun in the structure of Cu3AsSe4, which is a calculated one from the Materials Project"}, "values": {"mixing_energy_meV_per_atom": 1.2, "interaction_parameter_eV_per_shared_site": 0.049, "formation_energy_eV_per_atom": -0.202, "density_g_per_cm3": 5.67, "volume_Å3_per_atom": 21.71, "volume_above_vegards_law_percent": 0.1, "mean_nearest_neighbour_distances_Å": {"As–Se": 2.46, "Sb–Se": 2.59}}, "ground_state": {"method": "r²SCAN", "program": "dft", "energy_above_hull_meV_per_atom": 1}, "notes_on_the_results": {"notes": ["The mixing energy takes the end members on the cell's own k-points, and would be 1.3 meV per atom with them on their usual meshes. In our tests on small cells of metals, the k-points left errors of up to 4 meV per atom in the mixing energy.", "The structure is the supercell's average, in Cu3AsSe4's symmetry, and the atoms lie up to 0.11 Å from its sites. A learned potential took the relaxation's first steps, and DFT finished it.", "The formation energy is relative to fcc Cu, black As (not its usual form), rhombohedral Sb and trigonal Se."]}, "run_times": {"this_property": ["r²SCAN single point, 5 runs (8 atoms): from 17 s to 47 s (both of those: 200 k-points, spin-polarised, light settings) on 4 vCPUs, summing to 2.1 min.", "r²SCAN relaxation (8 atoms, 245 k-points, 3 steps): 28 s on 4 vCPUs (Intel Xeon Platinum 8488C).", "r²SCAN single point with band energies, 4 runs (8 atoms, 245 k-points): from 11 s (bands at 12 k-points) to 47 s (bands at 392 k-points) on 4 vCPUs, summing to 99 s.", "The learned potential PET-MAD, first guess at the structure, which DFT may not use (8 atoms): 13 s on 4 vCPUs (AMD EPYC).", "r²SCAN single point, 5 runs (8 atoms): from 9 s (200 k-points, light settings) to 22 s (600 k-points) on 4 vCPUs (AMD EPYC), summing to 75 s.", "r²SCAN single point, 3 runs: from 34 s (8 atoms, 960 k-points) to 14 min (128 atoms, 60 k-points) on 16 vCPUs (AMD EPYC), summing to 15 min.", "r²SCAN relaxation (8 atoms, 200 k-points, 3 steps): 15 s on 4 vCPUs (AMD EPYC).", "r²SCAN relaxation (128 atoms, 3×3×3 k-mesh, 4 steps): 9.5 min on 16 vCPUs (AMD EPYC).", "r²SCAN single point with band energies, 3 runs (8 atoms, 245 k-points): from 11 s (bands at 8 k-points) to 27 s (bands at 114 k-points) on 4 vCPUs (AMD EPYC), summing to 50 s.", "r²SCAN single point with band energies (8 atoms, 245 k-points, bands at 392 k-points): 23 s on 16 vCPUs (AMD EPYC).", "The learned potential PET-MAD, relaxations of the shaken end members, with the choice of their supercell, 2 runs: 78 s (96 atoms) and 79 s (128 atoms) on 4 vCPUs (AMD EPYC).", "HSE06 single point with band energies, 2 runs (8 atoms, bands at 2 k-points): 28 s (75 k-points) and 40 s (5×5×5 k-mesh) on 16 vCPUs (AMD EPYC).", "icet and the learned potential PET-MAD, search for a special quasirandom structure, and its relaxation to start DFT from (128 atoms): 56 s on 4 vCPUs (AMD EPYC).", "Together these used 7.6 vCPU-hours.", "Its runs, timed or not, include those on its pure end members."]}}